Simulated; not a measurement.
{"formula": "Sr6YFe(BO3)6", "space_group": "R-3", "property": "surface energy and band edges", "of": {"face": "(1 0 -1 1)", "terminations": ["Sr, with O at 0.13 Å beneath it as cut", "O, with B at 0.18 Å beneath it as cut"]}, "method": {"name": "r²SCAN+U (U = 2.5 eV on Fe) on a slab", "program": "dft"}, "notes": ["The cut breaks 14.0 Sr–O (2.53 to 2.88 Å), 3.5 Y–O (2.27 Å) and 1.8 B–O (1.39 Å) bonds per nm², for the two new faces together.", "The slab's two sides differ, so its energy and stress are their means, and any pair of numbers is in the order of the terminations.", "With a U, the d or f electrons at a face may have several states, and no other was sought.", "The slab is bare and stoichiometric. A learned potential (PET-OMat) chose its cut.", "The remaining notes are on the crystal's structure and ground state.", "In our tests on oxides, the gap in r²SCAN with a U missed measured ones by 0.5 eV on average, and was about as often too wide as too narrow.", "r²SCAN+U can choose the wrong magnetic order, or give one to a crystal that really has none."], "caution": "Some of these results are doubtful; see the notes after them.", "structure": {"cell": {"a": 12.202, "c": 9.182}, "sites": [["Sr", "18f", 0.043, 0.4714, 0.3062], ["Y", "3a", 0, 0, 0], ["Fe", "3b", 0, 0, 0.5], ["B", "18f", 0.0574, 0.1939, 0.2403], ["O", "18f", 0.0055, 0.263, 0.1904], ["O", "18f", 0.0341, 0.872, 0.1496], ["O", "18f", 0.0461, 0.1596, 0.386]], "relaxed_in": "r²SCAN+U (U = 2.5 eV on Fe)", "starting_structure": "a calculated one from the Materials Cloud three-dimensional crystals database, as copied in the data set Massive Atomic Diversity", "slab": {"atoms": 96, "thickness_A": 20.8, "surface_cell": {"a": 7.68, "b": 7.68, "gamma": 105.2}}}, "values": {"mean_surface_energy_J_per_m2": null, "ionisation_energy_eV": null, "electron_affinity_eV": null}, "ground_state": {"method": "r²SCAN+U", "program": "dft", "energy_above_hull_meV_per_atom": 0, "magnetic_order": "ferromagnetic", "kind_of_order_is_decided_in_this_method": false}, "notes_on_the_results": {"notes": ["As cut, the slab has an electric field inside, from a polar cut or from charge that passes between its sides, and it wasn't relaxed. Another termination of this face needn't have one. Such a field tilts a slab's levels, and makes its energy depend on its thickness. So its figures are unreliable, and none is given as a value.", "The remaining notes are on the crystal's structure and ground state.", "The magnetic order is undecided, since the lowest states are too close to rank with confidence. The spins lie 7.7 Å or more apart and hardly couple, so they would be paramagnetic at all but the lowest temperatures."], "on_the_method": {"known_error": "None applies, since it gives no value."}}, "run_times": {"this_property": ["The learned potential PET-OMat, first guess at the structure, which DFT may not use (32 atoms): 19 s on 4 vCPUs (Intel Xeon).", "The learned potential PET-OMat, screening and relaxations of candidate slabs, 6 runs: from 12 s (at most 96 atoms) to 14 min (at most 200 atoms, 8 faces) on 16 vCPUs (AMD EPYC), summing to 35 min.", "r²SCAN+U single point, 13 runs (spin-polarised): from 11 s (32 atoms, 54 k-points) to 11 min (160 atoms, 9 k-points, cell with vacuum) on 16 vCPUs (AMD EPYC), summing to 30 min.", "r²SCAN+U single point, 2 runs (spin-polarised, cell with vacuum): 12 min (96 atoms, 64 k-points) and 21 min (160 atoms, 36 k-points) on 32 vCPUs (AMD EPYC).", "r²SCAN+U relaxation in a fixed cell, 4 runs (spin-polarised, cell with vacuum): from 1.8 min (64 atoms, 6 k-points, 9 steps) to 7.0 min (256 atoms, 3 k-points, 8 steps) on 16 vCPUs (AMD EPYC), summing to 15 min.", "r²SCAN+U single point with band energies, 3 runs (spin-polarised): from 9 s (32 atoms, 3×3×3 k-mesh, bands at 1 k-point) to 11 min (256 atoms, 3 k-points, bands at 11 k-points, cell with vacuum) on 16 vCPUs (AMD EPYC), summing to 14 min.", "HSE06 single point with band energies (32 atoms, 3×3×3 k-mesh, bands at 3 k-points, spin-polarised): 1.7 min on 16 vCPUs (AMD EPYC).", "HSE06 single point (64 atoms, 4 k-points, spin-polarised, cell with vacuum): 57 min on 16 vCPUs (AMD EPYC).", "Together these used 59 vCPU-hours.", "These runs were for 4 cuts of its faces together."]}}